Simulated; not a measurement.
{"formula": "SrAuZn2Si", "space_group": "I4mm", "property": "orbital make-up of the electronic states", "method": {"name": "r²SCAN, with Löwdin's projections of the states", "program": "our DFT code", "known_error": "In our tests on 61 crystals, our DFT code and VASP agreed within 0.05 eV on a centre and 1 point on a share nine times in ten, but another choice of orbitals often changes a share by 10 to 60% of itself, and typically moves a centre by 0.1 eV, or by 0.3 for an early metal's d and 0.7 for a metal's p."}, "notes": ["Our DFT code projects the states on free atoms' orbitals, made orthogonal by Löwdin's method, and our own script averages over energy, so counts and shares are approximate.", "A shell's centre is the mean energy of the middle 80% of its filled states, over all its element's atoms, and its marks are the means around their 10% and 90% points. Its count includes its share of the bonds, so a formally empty shell has one too.", "In our tests against measurement (in arXiv:1505.05245 and arXiv:2007.11150), r²SCAN put the d states of Zn and Cd 1.6 to 3.2 eV too high.", "Energies are from the Fermi level, and states are counted down to −12 eV, or −17 for Zn 3d and Si 3p. A shell may have gaps between its marks, so its centre is a mean and needn't be a level. Weight in a distant band can pull a mark far out, and the centre too.", "Densities of states are of both spins, and are converged to about 5%, except beside narrow peaks and in dips. Those at the Fermi level are averaged over about 0.1 eV, so beside a steep edge they take in its tail.", "The empty d shell of Sr is projected on for the shares, and not for the counts.", "The d shell of Sr is wide enough to take in part of the neighbours' states, so its weight at the Fermi level can be too high.", "These states are calculated without spin–orbit coupling, which would split Au 5d."], "caution": "Some of these results are doubtful; see the notes after them.", "values": {"filled_shells": {"Au 5d": {"electrons_per_atom": 9.8, "centre_eV": -5.01, "lower_mark_eV": -6.3, "upper_mark_eV": -4.0}, "Zn 3d": {"electrons_per_atom": 10.0, "centre_eV": -7.51, "lower_mark_eV": -7.8, "upper_mark_eV": -7.0}, "Si 3p": {"electrons_per_atom": 4.0, "centre_eV": -2.81, "lower_mark_eV": -6.4, "upper_mark_eV": -0.7}}, "states_at_the_fermi_level_per_eV_per_atom": 0.29, "mean_states_per_eV_per_atom_in_ranges_from_the_fermi_level": {"−1.5 to 0 eV": 0.36, "−0.3 to 0 eV": 0.3, "0 to 0.3 eV": 0.29, "0 to 1.5 eV": 0.29}, "shares_at_the_fermi_level_percent": {"Sr 4d": 29, "Si 3p": 21, "Au 5d": 4, "Zn 3d": 1, "the rest": 45}, "states_at_the_fermi_level_per_eV_per_atom_of_its_element": {"Sr 4d": 0.43, "Au 5d": 0.062, "Zn 3d": 0.007, "Si 3p": 0.3}}, "structure": {"cell": {"a": 4.265, "c": 10.922}, "sites": [["Sr", "2a", 0, 0, 0], ["Au", "2a", 0, 0, 0.3876], ["Zn", "4b", 0, 0.5, 0.2416], ["Si", "2a", 0, 0, 0.6177]], "relaxed_in": "r²SCAN", "starting_structure": "a calculated one from the Open Quantum Materials Database"}, "ground_state": {"method": "r²SCAN", "program": "our DFT code", "energy_above_hull_meV_per_atom": 2, "magnetic_order": "none"}, "notes_on_the_results": {"notes": ["Within 1.5 eV of the Fermi level the density of states, per eV and atom and averaged over about 0.1 eV, is highest (0.43) at −0.95 eV. Within 1.5 eV of the Fermi level it is lowest (0.24) at +1.30 eV.", "The rest of the states lies in shells that aren't named, such as most elements' outer s, or in no orbital, as between the atoms. At the Fermi level it is so large that the named shells are a poor description. Most metals' empty p shells aren't projected on, so their neighbours' counts and shares take in part of that weight."]}, "run_times": {"this_property": ["Our DFT code, r²SCAN single point with density of states, 2 runs (5 atoms, 9×9×9 k-mesh, 17×17×17 k-mesh for the density of states): 62 to 63 s each on 4 vCPUs (AMD EPYC).", "Of these, the runs added for the analysis of the shells (methods run: r²SCAN) used 4.1 vCPU-minutes.", "Of these, the runs added for the analysis of the Fermi level (methods run: r²SCAN) used 4.2 vCPU-minutes.", "A calculation may also rest on runs that weren't added for it."]}}